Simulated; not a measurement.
{"material": "amorphous Hf₄₈Al₂₈Si₂₄ oxide", "family": "amorphous high-κ oxides", "design": {"base": "Hf", "second": "Si", "second_percent": 24, "third": "Al", "third_percent": 28, "fourth": null, "fourth_percent": 0, "nitrogen": 0}, "nominal_atomic_percent": {"Al": 9.79, "Hf": 16.78, "O": 65.03, "Si": 8.39}, "method": "One cell of this glass, which learned potentials quenched from the melt and DFT then relaxed. One cell's values scatter about the glass's. Springs kept the hot anions from pairing. So fast a quench leaves more disorder than a real glass has, and the composition may really crystallise or unmix. VASP then calculated the cells in r²SCAN+rVV10 at one k-point, without spin. A cell counts as relaxed if no force is over 0.15 eV/Å. A learned potential proposes how the ions follow a strain or a field, and directions in which it slides are pinned. That can leave one cell's modulus a fifth too high. The moduli are Voigt's averages, an upper bound. Neighbours are counted within 1.32 times the cation's usual distance to its three nearest anions, and their means are over the cations. The mean bond length averages each kind of bond's median. The formation energy is from the elements' crystals and molecules, whose runs had their own cutoff and k-meshes, with no correction. The electrons' responses are plain r²SCAN's. The spectrum is of independent electrons on a finer mesh, with the empty bands raised by HSE06's shift. Tauc's line is fitted where α is 30,000 to 200,000 per cm, and no gap is given where it ends well below the cells' lowest transitions. The index is at 633 nm, from ε∞ in a finite field, with that spectrum's dispersion.", "check_against_measurements": {"summary": "Against measurements on dense films and bulk glasses of oxides and oxynitrides, this method's mean error, and its root-mean-square error in a change, were: density 1% low and 5% (45 cases); Young's modulus 18% low and 21% (29 cases); index 1% high and 3% (34 cases); dielectric constant κ 3% low and 37% (76 cases); Tauc gap 13% low and 23% (31 cases, and 1 with no value). Over amorphous materials of all sorts, they were 1% high and 2% for 50 bond lengths, and 1% high and 13% for 53 coordination numbers. No formation energy or thermal conductivity was compared.", "properties": {"density": {"bar": "met", "least_change_taken_as_resolved": "12%"}, "Young's modulus": {"bar": "missed, with an error in a change of 21% (23% among films), against a bar of 11% and 64% for predicting no change", "least_change_taken_as_resolved": "26%"}, "refractive index": {"bar": "missed, with an error in a change of 4.1% among films, against a bar of 3.5% and 19% for predicting no change", "least_change_taken_as_resolved": "7%"}, "dielectric constant κ": {"bar": "missed, with an error in a change of 37% (45% among films), against a bar of 15% and 90% for predicting no change", "least_change_taken_as_resolved": "57%"}, "Tauc gap": {"bar": "missed, with an error in a change of 23%, against a bar of 9% and 39% for predicting no change", "least_change_taken_as_resolved": "26%"}, "mean bond length": {"bar": "missed, with an error in a change of 2.7% among films, against a bar of 2% and 22% for predicting no change", "least_change_taken_as_resolved": "4%"}, "mean coordination number": {"bar": "missed, with an error in a change of 13% (15% among films), against a bar of 10% and 69% for predicting no change", "least_change_taken_as_resolved": "17%"}}}, "atoms_in_the_cell": {"Al": 10, "Hf": 17, "O": 65, "Si": 8}, "density_g_per_cm3": 6.154, "youngs_modulus_gpa": 153.514, "mean_coordination": 5.371, "mean_bond_length_angstrom": 1.954, "formation_energy_ev_per_atom": -3.389, "bulk_modulus_gpa": 112.569, "shear_modulus_gpa": 60.31, "failures": [], "structure_from_the_learned_potential": {"cubic_cell_side_angstrom": 10.741, "positions_angstrom": {"Al": [[10.221, 0.2, 9.52], [4.227, 2.077, 9.919], [9.661, 8.159, 0.309], [5.199, 6.257, 2.229], [6.358, 8.781, 0.606], [4.093, 8.683, 3.08], [7.071, 0.878, 10.256], [6.409, 0.307, 2.621], [0.404, 5.808, 9.559], [0.251, 3.825, 7.113]], "Hf": [[7.838, 6.008, 9.884], [6.965, 3.629, 1.581], [8.275, 3.441, 5.08], [2.253, 5.939, 4.275], [1.295, 9.539, 5.653], [9.024, 3.077, 9.438], [4.792, 4.711, 10.149], [9.011, 0.759, 6.878], [9.127, 8.435, 7.008], [5.416, 2.022, 7.153], [2.273, 4.366, 1.37], [10.002, 4.973, 2.054], [4.515, 2.926, 3.666], [2.085, 10.053, 0.022], [4.251, 10.059, 8.578], [9.606, 0.053, 3.752], [6.416, 9.622, 5.244]], "O": [[6.708, 10.526, 0.929], [1.393, 0.884, 1.472], [0.804, 5.206, 0.377], [3.812, 5.599, 0.949], [2.93, 9.374, 7.015], [2.953, 4.184, 3.434], [1.671, 2.923, 7.577], [1.27, 0.498, 9.131], [3.724, 6.864, 3.291], [7.382, 2.177, 6.621], [9.94, 2.268, 7.796], [7.686, 9.913, 6.836], [1.279, 5.27, 6.191], [3.46, 1.184, 8.004], [8.48, 0.813, 9.175], [10.622, 9.634, 10.733], [5.116, 8.055, 1.582], [6.424, 5.42, 0.617], [3.029, 8.866, 9.627], [4.983, 8.296, 7.461], [4.748, 3.362, 8.606], [10.364, 4.549, 8.647], [0.982, 5.466, 2.903], [3.664, 0.464, 10.462], [2.775, 9.661, 2.063], [9.914, 9.894, 8.098], [9.842, 4.082, 5.819], [3.29, 1.378, 3.225], [7.905, 7.875, 5.317], [1.032, 10.704, 3.868], [9.326, 1.577, 5.049], [10.362, 7.128, 1.582], [5.889, 8.994, 9.601], [6.705, 6.783, 3.125], [5.283, 0.076, 6.46], [1.776, 6.336, 8.624], [7.628, 7.48, 8.18], [0.483, 7.8, 6.793], [9.545, 8.998, 2.896], [9.804, 6.979, 9.691], [6.216, 2.032, 2.802], [8.522, 3.837, 2.991], [9.559, 1.112, 2.104], [5.245, 10.04, 3.424], [7.757, 2.325, 0.242], [9.937, 9.778, 5.577], [2.983, 3.314, 10.578], [5.682, 6.354, 9.192], [5.491, 4.486, 2.804], [2.977, 6.963, 6.174], [7.889, 7.947, 0.341], [9.266, 6.392, 3.668], [4.84, 2.975, 5.549], [0.425, 3.216, 1.942], [5.702, 0.994, 9.142], [7.587, 10.608, 3.874], [5.346, 3.012, 0.365], [10.424, 1.84, 10.502], [0.852, 7.709, 4.125], [7.384, 5.229, 5.205], [3.055, 9.078, 4.657], [7.59, 4.347, 8.884], [1.181, 0.569, 6.541], [8.881, 4.661, 0.392], [5.176, 8.086, 5.101]], "Si": [[7.682, 6.551, 4.345], [10.292, 7.622, 3.159], [0.017, 1.793, 1.326], [6.053, 7.758, 8.521], [1.832, 1.361, 7.79], [3.866, 8.386, 6.032], [1.598, 6.6, 7.071], [2.218, 0.294, 2.806]]}}, "structure_relaxed_by_dft": {"cubic_cell_side_angstrom": 10.722, "positions_angstrom": {"Al": [[10.215, 0.212, 9.501], [4.213, 2.071, 9.909], [9.639, 8.154, 0.303], [5.19, 6.248, 2.208], [6.34, 8.77, 0.599], [4.087, 8.659, 3.067], [7.063, 0.877, 10.245], [6.4, 0.308, 2.624], [0.396, 5.798, 9.543], [0.238, 3.807, 7.105]], "Hf": [[7.82, 5.997, 9.869], [6.955, 3.623, 1.581], [8.233, 3.43, 5.084], [2.246, 5.927, 4.277], [1.294, 9.521, 5.641], [8.997, 3.069, 9.426], [4.782, 4.699, 10.127], [9.021, 0.753, 6.858], [9.118, 8.418, 7.008], [5.408, 2.017, 7.15], [2.268, 4.376, 1.373], [9.985, 4.961, 2.054], [4.506, 2.931, 3.661], [2.079, 10.015, 0.02], [4.243, 10.043, 8.565], [9.596, 0.064, 3.747], [6.421, 9.597, 5.236]], "O": [[6.695, 10.51, 0.932], [1.406, 0.885, 1.46], [0.794, 5.199, 0.377], [3.802, 5.602, 0.94], [2.921, 9.368, 6.998], [2.929, 4.174, 3.435], [1.677, 2.933, 7.561], [1.277, 0.502, 9.117], [3.722, 6.847, 3.288], [7.376, 2.163, 6.624], [9.942, 2.258, 7.791], [7.69, 9.898, 6.828], [1.274, 5.253, 6.173], [3.456, 1.175, 7.971], [8.472, 0.809, 9.164], [10.603, 9.628, 0.001], [5.098, 8.039, 1.565], [6.406, 5.415, 0.623], [3.018, 8.829, 9.598], [4.956, 8.265, 7.448], [4.721, 3.352, 8.588], [10.329, 4.544, 8.635], [0.984, 5.492, 2.883], [3.655, 0.449, 10.426], [2.771, 9.635, 2.056], [9.917, 9.874, 8.089], [9.794, 4.093, 5.833], [3.301, 1.367, 3.223], [7.893, 7.867, 5.308], [1.032, 10.687, 3.859], [9.316, 1.594, 5.034], [10.325, 7.115, 1.572], [5.882, 8.981, 9.574], [6.701, 6.777, 3.101], [5.282, 0.057, 6.47], [1.778, 6.31, 8.613], [7.614, 7.459, 8.154], [0.476, 7.776, 6.785], [9.519, 8.986, 2.897], [9.789, 6.981, 9.66], [6.209, 2.032, 2.811], [8.497, 3.831, 2.995], [9.555, 1.109, 2.091], [5.248, 10.004, 3.415], [7.759, 2.313, 0.253], [9.922, 9.766, 5.567], [2.975, 3.297, 10.582], [5.677, 6.342, 9.186], [5.463, 4.481, 2.786], [2.967, 6.953, 6.165], [7.869, 7.936, 0.328], [9.251, 6.375, 3.67], [4.87, 2.983, 5.536], [0.429, 3.217, 1.948], [5.697, 0.999, 9.128], [7.579, 10.61, 3.879], [5.349, 2.997, 0.357], [10.42, 1.857, 10.475], [0.852, 7.707, 4.123], [7.342, 5.222, 5.199], [3.055, 9.065, 4.641], [7.549, 4.33, 8.878], [1.151, 0.577, 6.527], [8.86, 4.654, 0.392], [5.176, 8.064, 5.095]], "Si": [[7.663, 6.54, 4.336], [10.272, 7.608, 3.154], [0.033, 1.795, 1.317], [6.04, 7.739, 8.495], [1.825, 1.365, 7.774], [3.864, 8.374, 6.019], [1.594, 6.582, 7.06], [2.22, 0.29, 2.798]]}}, "run_times": ["melt and quench on the learned potential PET-MAD-S 1.6 (with VASP's single points, to correct its pressure), 6 runs (100 to 103 atoms): 4,401 to 7,474 s each on 4 vCPUs (AMD EPYC, Intel Xeon).", "r²SCAN+rVV10 relaxation in VASP, 6 runs (100 to 103 atoms): 215 to 865 s each on 16 vCPUs (AMD EPYC, Intel Xeon).", "r²SCAN response to a field in VASP, 4 runs (100 to 103 atoms): 616 to 1,407 s each on 16 vCPUs (Intel Xeon).", "r²SCAN+rVV10 force constants in VASP, 4 runs (100 to 103 atoms): 486 to 785 s each on 16 vCPUs (AMD EPYC, Intel Xeon).", "r²SCAN+rVV10 elastic constants in VASP, 6 runs (100 to 103 atoms): 733 to 3,437 s each on 16 vCPUs (AMD EPYC).", "HSE06 levels in VASP, 4 runs (100 to 103 atoms): 182 to 213 s each on 16 vCPUs (AMD EPYC, Intel Xeon).", "r²SCAN optical spectrum in VASP, 4 runs (100 to 103 atoms): 485 to 897 s each on 16 vCPUs (AMD EPYC, Intel Xeon)."]}